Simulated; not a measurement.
{"title": "BH₃(g) + Cl* → BH₂* + HCl(g), at a surface Si atom on Cl-covered Si(111)", "sort": "exchange with a surface group", "process": "epitaxy on Si from the vapour, or its doping, pretreatment or contamination", "equation": "BH₃(g) + Cl* → BH₂* + HCl(g)", "surface": "Cl-covered Si(111): unreconstructed. Each dangling bond bears Cl. The site is a surface Si atom. In the equation, * marks a group on the surface.", "molecules": ["borane"], "series": [{"series": "exchange with a surface group, as the reaction changes (crystal: Si; face: (111); cover of the other sites: Cl; at a surface Si atom)", "what_changes": "the reaction", "here": "BH₃(g) + Cl* → BH₂* + HCl(g)"}, {"series": "exchange with a surface group, as the face changes (reaction: BH₃(g) + Cl* → BH₂* + HCl(g); crystal: Si; cover of the other sites: Cl; at a surface Si atom)", "what_changes": "the face", "here": "(111)"}, {"series": "exchange with a surface group, as the crystal changes (reaction: BH₃(g) + Cl* → BH₂* + HCl(g); face: (111); cover of the other sites: Cl)", "what_changes": "the crystal", "here": "Si, at a surface Si atom"}], "method": {"slab": "The slab has 8 atomic layers, and was built at the bulk's r²SCAN+rVV10 lattice constants. Its lowest two layers are held, as is the underside's ending of H. The top's reconstruction and cover were chosen, and weren't tested against others. For this record DFT relaxed all but the 27 held atoms of the slab's 90 (Si₇₂H₉Cl₉), in a periodic cell of 11.53 by 11.53 Å at 120° (1.15 nm²) that is 27.5 Å high.", "dft": "Plane-wave PAW DFT in our DFT code, with a cutoff of 510 eV (around which the plane waves fade out), a 2×2 mesh of k-points shifted from Γ by 0.5 and 0.5 of a step, Gaussian smearing of 0.02 eV and a dipole correction. Each gas is one molecule in a box, at the same cutoff. Structures were converged on r²SCAN+rVV10's own forces, to 0.03 eV/Å unless a doubt says otherwise, by our optimiser, in which a learned potential only chooses the next point. Each energy is then a single point with a search for lower electronic states, magnetic ones included. The values in HSE06-D3(BJ), rev-vdW-DF2 and RPBE are such single points on r²SCAN+rVV10's structures, and not those methods' own minima or saddles. RPBE has no dispersion term, so can put a state that dispersion binds, as it does a large adsorbed molecule, far too high.", "search": "Paths were searched with the potential PET-MAD (PET-MAD-S 1.6, learned from r²SCAN without spin), with D3(BJ) added. From 1 choice of reacting atoms it relaxed 240 poses with the bonds half made, tried to climb from 6 of them to saddles, and drove the bonds from 78 other starts, and found 0 paths. A path, or another reaction altogether, may exist.", "zero_point_terms": "They are harmonic, from the vibrations of 9 atoms at and around the reacting bonds, with all the others held. Each is for r²SCAN+rVV10's own states, and needn't suit a method whose value is between others."}, "known_errors": ["This sort of step hasn't been checked against measurements. Where 17 of our saddles' energies from the gas were set against experiments, mostly for small molecules on silicon and metals, r²SCAN+rVV10 was off by 0.38 eV on average (70% of their mean size), and too low in 16. On the same structures the error was 0.30 eV (55%) in rev-vdW-DF2, 0.28 eV (51%) in RPBE.", "In 94 random steps of this kind, a second search with two to four times the tries found a path more than 0.1 eV lower, or one with no barrier, in 6, where barriers averaged 1.0 eV. Six slower ones hadn't ended, and neither search can find a mechanism that wasn't among its routes.", "On our structures, mostly of non-metals, VASP's single points repeated 133 of r²SCAN+rVV10's barriers to 0.008 eV on average (1% of their mean size), and 159 reaction energies to 0.012 eV (1%). A finer k-mesh moved such values by under 0.01 eV on average (under 1%), and by 0.17 eV at most.", "Energies are electronic ones, extrapolated to no smearing, with no zero-point, thermal or entropy terms and no spin–orbit coupling. They hold for this slab and coverage, and the slab's size wasn't varied for this case."], "reacting_bonds": {"where_the_product's_search_began": "the two bonds swap partners", "bonds_to_form": ["B91–Si5", "H92–Cl89"], "bonds_to_break": ["B91–H92", "Si5–Cl89"]}, "outcome": "No path for this step was found, so the barrier is unknown. One search ended thus: “The search with the potential found no path.” The product is the lowest that a separate search with the potential found, relaxed by DFT.", "values": [{"quantity": "barrier", "definition": "No path was found.", "eV": null}, {"quantity": "reaction energy", "definition": "The energy of the products apart less that of the reactants apart. It's negative where the step releases energy.", "eV": {"r²SCAN+rVV10": 0.68, "HSE06-D3(BJ)": 0.65, "rev-vdW-DF2": 0.62, "RPBE": 0.57}, "agreement": "The slab's 3 methods with dispersion agree on the sign, and span 0.06 eV, or 9% of r²SCAN+rVV10's value. RPBE, without dispersion, has the same sign as r²SCAN+rVV10.", "zero_point_term_to_add_eV": {"r²SCAN+rVV10": -0.02}}], "states": {"about": "All of these are r²SCAN+rVV10's, unless a key names another method. An atom's number is its place in the cell, and a bonded neighbour is any atom within about 1.3 times the sum of the covalent radii, which at a saddle can be a mere contact. Stiff vibrations are the harmonic ones above 1300 cm⁻¹, of the atoms around the reacting bonds alone. Bader's charges are left out where their basins were doubtful, and on a slab with covalent bonds between like atoms, where their signs can mislead. Löwdin's are on another scale, and are too positive by the electrons that their orbitals miss, as their mean shows. A slab's gap and edges are those of the whole thin slab at its k-points, surface states and underside included, so they aren't the material's own. Those points omit Γ, so they can overstate even the slab's gap, and serve only to compare states. Where a molecule has no bound empty level, its LUMO is a state of its box. The dipole is the whole cell's, and is positive where its positive end is on top.", "in_order": [{"state": "the surface before the step", "is": "a minimum", "lengths_Å": {"Si5–Cl89": 2.06}, "bonded_neighbours_Å": {"Si5": "Cl89 2.06, Si14 2.35, Si18 2.35, Si17 2.35", "Cl89": "Si5 2.06"}, "loewdin_charges_e": {"Si5": 0.4, "Cl89": -0.2, "mean of all atoms": 0.04}, "gap_eV": {"r²SCAN+rVV10": 1.18, "HSE06-D3(BJ)": 1.61}, "band_edges_from_the_vacuum_eV": {"r²SCAN+rVV10": {"highest_filled": -6.02, "lowest_empty": -4.83}, "HSE06-D3(BJ)": {"highest_filled": -6.34, "lowest_empty": -4.73}}, "dipole_e_Å": -0.7}, {"state": "the arriving gas", "is": "a molecule of BH₃", "lengths_Å": {"B91–H92": 1.19}, "stiff_vibrations_per_cm": [2560, 2691, 2692], "bonded_neighbours_Å": {"B91": "H93 1.19, H94 1.19, H92 1.19", "H92": "B91 1.19"}, "loewdin_charges_e": {"B91": 0.02, "H92": 0.06, "mean of all atoms": 0.05}, "homo_lumo_gap_eV": {"r²SCAN+rVV10": 6.27, "HSE06-D3(BJ)": 7.17}}, {"state": "the surface after the step", "is": "a minimum", "lengths_Å": {"B91–Si5": 2.01}, "stiff_vibrations_per_cm": [2616, 2719], "bonded_neighbours_Å": {"Si5": "B91 2.01, Si14 2.35, Si18 2.36, Si17 2.36", "B91": "H93 1.19, H94 1.19, Si5 2.01"}, "loewdin_charges_e": {"Si5": 0.16, "B91": -0.14, "mean of all atoms": 0.04}, "gap_eV": {"r²SCAN+rVV10": 1.2, "HSE06-D3(BJ)": 1.62}, "band_edges_from_the_vacuum_eV": {"r²SCAN+rVV10": {"highest_filled": -5.93, "lowest_empty": -4.73}, "HSE06-D3(BJ)": {"highest_filled": -6.24, "lowest_empty": -4.62}}, "dipole_e_Å": -0.64}, {"state": "the leaving gas", "is": "a molecule of HCl", "lengths_Å": {"H92–Cl89": 1.28}, "stiff_vibrations_per_cm": [2970], "bonded_neighbours_Å": {"Cl89": "H92 1.28", "H92": "Cl89 1.28"}, "loewdin_charges_e": {"Cl89": -0.19, "H92": 0.28, "mean of all atoms": 0.05}, "homo_lumo_gap_eV": {"r²SCAN+rVV10": 7.77, "HSE06-D3(BJ)": 8.29}}]}, "structures": {"about": "Positions in Å of the reacting groups and the atoms that hold them, with the vacuum along +z. The slab is periodic in its plane, so two bonded atoms may be printed a cell apart. The minima and saddles are r²SCAN+rVV10's.", "the surface before the step": "Si5 1.92 5.55 17.67; Si14 1.92 3.33 16.90; Si17 0.00 6.66 16.90; Si18 3.85 6.66 16.90; Cl89 1.92 5.55 19.74", "the surface after the step": "Si5 1.93 5.53 17.77; Si14 1.92 3.35 16.90; Si17 0.03 6.66 16.91; Si18 3.81 6.66 16.90; B91 1.93 5.62 19.78; H93 1.96 6.68 20.31; H94 1.91 4.62 20.42"}, "run_times": ["relaxations with the learned potential PET-MAD and D3(BJ) (90 atoms): 23 s on 8 vCPUs (AMD EPYC).", "search for the step's paths with the learned potential PET-MAD and D3(BJ), 2 runs (94 atoms): 4,544 to 12,039 s each on 16 vCPUs (AMD EPYC).", "search for the lowest product with the learned potential PET-MAD and D3(BJ) (94 atoms): 232 s on 16 vCPUs (AMD EPYC).", "r²SCAN+rVV10 relaxation in our DFT code, with the learned potential PET-MAD choosing the steps, 2 runs (90 to 92 atoms): 42 to 55 s each on 16 vCPUs (AMD EPYC).", "r²SCAN+rVV10 single point in our DFT code, with a search for lower electronic states, 2 runs (90 to 92 atoms): 101 to 202 s each on 16 vCPUs (AMD EPYC, Intel Xeon Platinum 8259CL).", "r²SCAN+rVV10 relaxation of a molecule in our DFT code, with the learned potential PET-MAD choosing the steps, 2 runs (2 to 4 atoms): 14 to 18 s each on 8 vCPUs (AMD EPYC).", "r²SCAN+rVV10 single point of a molecule in our DFT code, with a search for lower electronic states, 2 runs (2 to 4 atoms): 16 to 20 s each on 8 vCPUs (AMD EPYC, AMD EPYC 9755).", "rev-vdW-DF2 single point of a molecule in our DFT code, with a search for lower electronic states, 2 runs (2 to 4 atoms): 9 to 20 s each on 8 vCPUs (AMD EPYC, AMD EPYC 9755).", "RPBE single point of a molecule in our DFT code, with a search for lower electronic states, 2 runs (2 to 4 atoms): 6 to 7 s each on 8 vCPUs (AMD EPYC, AMD EPYC 9755).", "HSE06-D3(BJ) single point of a molecule in our DFT code, with a search for lower electronic states, 2 runs (2 to 4 atoms): 11 to 12 s each on 8 vCPUs (AMD EPYC, AMD EPYC 9755).", "rev-vdW-DF2 single point in our DFT code, with a search for lower electronic states, 2 runs (90 to 92 atoms): 52 to 456 s each on 16 vCPUs (AMD EPYC, Intel Xeon).", "RPBE single point in our DFT code, with a search for lower electronic states, 2 runs (90 to 92 atoms): 36 to 54 s each on 16 vCPUs (AMD EPYC).", "HSE06-D3(BJ) single point in our DFT code, with a search for lower electronic states (90 atoms): 16 s on one H200.", "HSE06-D3(BJ) single point in our DFT code, with a search for lower electronic states (92 atoms): 38 s on one H100.", "r²SCAN+rVV10 force constants by finite differences in our DFT code, 2 runs (90 to 92 atoms): 341 to 479 s each on 16 vCPUs (Intel Xeon).", "r²SCAN+rVV10 force constants by finite differences in our DFT code, 2 runs (2 to 4 atoms): 31 to 39 s each on 8 vCPUs (AMD EPYC, AMD EPYC 9755)."]}